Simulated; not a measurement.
{"formula": "ScSbSe3", "space_group": "P2_1/m", "property": "point defect", "of": {"defect": "Sb vacancy"}, "method": {"name": "HSE06 supercell at one k-point, with the atoms held where r²SCAN+rVV10 left them after a search in PBEsol, and corrected for its size", "program": "VASP 6.6.1, with our DFT code for the band gap and the permittivities, and pydefect 0.10.1 for the correction", "known_error": "This sort of defect wasn't checked systematically, but donors' levels deeper than 0.1 eV were 0.3 eV from measured ones on average, and anion vacancies' 0.5 eV."}, "notes": ["Charges from +1 to −3 were calculated, in a supercell of 50 atoms whose images lie 10.5 Å apart. There, at one mean-value k-point, away from Γ, VASP relaxed 30 defect structures with PBEsol, and then, with r²SCAN+rVV10, the best at each charge that the defect held. A relaxation stops, often at its first step in the second functional, once it is predicted to gain under 4 meV more in the first or 8 meV in the second, and that gain is counted. One that runs out of steps may have up to 50 meV left. The size correction (after Kumagai and Oba) uses a static permittivity of 8 to 26 by axis.", "At a charge of −1 or above, the vacancy's holes can bond the anions around it in many ways. So further starting structures brought those anions together, or moved one towards the empty site. The most promising new structures, if any, were also relaxed in r²SCAN+rVV10, and count where it finds them clearly lower. A still lower one isn't ruled out.", "The remaining notes are on the crystal's structure and ground state.", "Without spin–orbit coupling, a narrow gap in r²SCAN+rVV10 of a compound of Sb, Te, Hg or Tl can be too wide as well as too narrow."], "caution": "Some of these results are doubtful; see the notes after them.", "values": {"host_band_gap_eV": 1.13, "stable_charges": null, "transition_levels": [{"charges": "0/-1", "above_valence_band_eV": null, "below_conduction_band_eV": null}, {"charges": "-1/-2", "above_valence_band_eV": null, "below_conduction_band_eV": null}, {"charges": "-2/-3", "above_valence_band_eV": null, "below_conduction_band_eV": null}]}, "structure": {"cell": {"a": 7.007, "b": 3.888, "c": 9.657, "beta": 89.94}, "sites": [["Sc", "2e", 0.0688, 0.25, 0.326], ["Sb", "2e", 0.4195, 0.25, 0.7017], ["Se", "2e", 0.0876, 0.25, 0.8323], ["Se", "2e", 0.397, 0.25, 0.1587], ["Se", "2e", 0.7772, 0.25, 0.5095]], "relaxed_in": "r²SCAN+rVV10", "starting_structure": "a calculated one from the Alexandria database"}, "ground_state": {"method": "r²SCAN+rVV10", "program": "our DFT code", "energy_above_hull_meV_per_atom": 27, "magnetic_order": "none"}, "notes_on_the_results": {"notes": ["VASP then ran HSE06 on two of the defect's structures and on the perfect cell, with the atoms held. Those are the states that were stable in r²SCAN or might become so, and the hybrid hasn't tested any other charge. The valence-band top is the perfect cell's highest level, moved by r²SCAN's step from its k-point to the true top, and the gap of 1.1 eV is HSE06's by our DFT code. These values leave out spin–orbit coupling, which narrows the ground state's gap by 0.04 eV.", "As the Fermi level rises through the gap, the defect's charge seems to go from 0 to −1, then −2, then −3. (0/−1) isn't settled: at a charge of 0, a further hole may well be held like the one before it, but this method can't show by how much. (−1/−2) isn't settled: at a charge of −1, a further hole may well be held like the one before it, but this method can't show by how much. (−2/−3) isn't settled: at a charge of −2, no state was found that holds its hole, but with a calculated band mass of 0.59 free-electron masses that would be bound too tightly for a hydrogen-like model. It isn't known whether the defect can turn positive.", "Counting from the valence-band top, the study from r²SCAN+rVV10's energies, in the same gap, has (0/−1) not settled; (−1/−2) not settled; (−2/−3) not settled. Not all of that study's levels are settled.", "At a charge of −3, its 6 nearest Se (at first 2.64 to 3.14 Å away) move about 0.05 Å outwards.", "In HSE06 some of the charge is in a band at a charge of −2, so that state is left out.", "These further numbers aren't settled. A state at a charge of −2 isn't counted, since some of the charge is in a band. If it is counted, then by HSE06's own states, at −2 and −3, (−2/−3) lies 0.02 eV above the valence-band top. The energy of so spread a hole depends on the cell. At its one k-point, the perfect crystal's highest filled level lies 0.36 eV below the valence-band top, and the hole gains up to 0.10 eV by exchange with itself."]}, "run_times": {"this_property": ["Our DFT code, r²SCAN single point, 2 runs (10 atoms): 7 s (36 k-points) and 13 s (144 k-points) on 4 vCPUs (AMD EPYC).", "Our DFT code, r²SCAN single point with band energies (10 atoms, 96 k-points, bands at 139 k-points): 12 s on 16 vCPUs (AMD EPYC).", "Our DFT code, r²SCAN single point with band energies, 2 runs (10 atoms): 13 s (72 k-points, bands at 4 k-points) and 18 s (96 k-points, bands at 40 k-points) on 4 vCPUs (AMD EPYC).", "Our DFT code, HSE06 single point with band energies (10 atoms, 72 k-points, bands at 2 k-points): 2.9 min on 16 vCPUs (AMD EPYC).", "Our DFT code, r²SCAN DFPT Γ-point phonons, permittivity and Born charges with their ground state (10 atoms, 96 k-points, further k-points of its own for the field's response): 82 s on 16 vCPUs (AMD EPYC).", "pydefect, finite-size charge corrections, 33 runs: 2 to 4 s each on 4 vCPUs, summing to 88 s.", "Its runs, timed or not, include those on the perfect crystal, and the semilocal search for the defect's structures."]}}